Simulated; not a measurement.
{"series": "dissociative adsorption, as the face changes (reaction: SnH₄(g) → SnH₃* + H*; crystal: Ge; cover of the other sites: none)", "what_changes": "the face", "about": "These values are gathered from the members' own records, and the series may have further members that aren't given here. A pair of members is compared in the methods that have both. The methods disagree on it if two put it in opposite orders, each by more than any stated margin, and it's otherwise too close to tell if one is within that margin. Signs are counted likewise. A percentage is null where the mean size is within the margin. Agreement between methods doesn't show that they're right.", "quantities": [{"quantity": "the barrier from the lowest earlier minimum on the surface to the saddle, in eV", "methods_and_checks": ["Plane-wave PAW DFT on slabs in the DFT code, with no zero-point terms. A learned potential proposed the structures, r²SCAN+rVV10 converged them, and any other method is a single point on those. This sort of step missed our check against measurements. Against 3 measured activation energies of hydrides' and HCl's sticking on Si(001) and Ge(001), with zero-point terms added and the lowest of our mechanisms for each, r²SCAN+rVV10 was off by 0.33 eV on average (98% of their mean size), and too low in each. On the same structures the error was 0.26 eV (77%) in HSE06-D3(BJ), 0.21 eV (62%) in rev-vdW-DF2, 0.19 eV (57%) in RPBE. An apparent activation energy of sticking is only a rough measure of the saddle's energy from the gas. RPBE has no dispersion term, so can put a state that dispersion binds, as it does a large adsorbed molecule, far too high. The methods' agreement is therefore also counted without it."], "members": [{"member": "(001)-2×1, at the two atoms of one dimer (bare Ge and bare Ge)", "note": "Its own record lists a doubt.", "r²SCAN+rVV10": 0.16, "HSE06-D3(BJ)": 0.21, "rev-vdW-DF2": 0.24, "RPBE": 0.25}, {"member": "(111)-2×2 with adatoms, at an adatom and the nearest rest atom (bare Ge and bare Ge)", "note": "Its own record lists a doubt.", "r²SCAN+rVV10": 0.44, "HSE06-D3(BJ)": 0.49, "rev-vdW-DF2": 0.53, "RPBE": 0.59}], "agreement": {"margin": 0.03, "all methods but RPBE": {"on_each_member's_sign": {"agree": 2, "disagree": 0}, "on_each_pair's_order": {"agree": 1, "disagree": 0}}, "all methods": {"on_each_member's_sign": {"agree": 2, "disagree": 0}, "on_each_pair's_order": {"agree": 1, "disagree": 0}}, "HSE06-D3(BJ) against r²SCAN+rVV10": {"on_each_member's_sign": {"agree": 2, "disagree": 0}, "on_each_pair's_order": {"agree": 1, "disagree": 0}, "mean_difference": 0.05, "mean_absolute_difference_as_percent_of_the_mean_size": 16.7, "mean_absolute_difference_in_changes_between_members_as_percent_of_their_mean_size": 0.0}, "rev-vdW-DF2 against r²SCAN+rVV10": {"on_each_member's_sign": {"agree": 2, "disagree": 0}, "on_each_pair's_order": {"agree": 1, "disagree": 0}, "mean_difference": 0.085, "mean_absolute_difference_as_percent_of_the_mean_size": 28.3, "mean_absolute_difference_in_changes_between_members_as_percent_of_their_mean_size": 3.6}, "RPBE against r²SCAN+rVV10": {"on_each_member's_sign": {"agree": 2, "disagree": 0}, "on_each_pair's_order": {"agree": 1, "disagree": 0}, "mean_difference": 0.12, "mean_absolute_difference_as_percent_of_the_mean_size": 40.0, "mean_absolute_difference_in_changes_between_members_as_percent_of_their_mean_size": 21.4}}}, {"quantity": "the largest rise on the whole way from the reactants to the products, any desorption included, in eV", "methods_and_checks": ["Plane-wave PAW DFT on slabs in the DFT code, with no zero-point terms. A learned potential proposed the structures, r²SCAN+rVV10 converged them, and any other method is a single point on those. This sort of step missed our check against measurements. Against 3 measured activation energies of hydrides' and HCl's sticking on Si(001) and Ge(001), with zero-point terms added and the lowest of our mechanisms for each, r²SCAN+rVV10 was off by 0.33 eV on average (98% of their mean size), and too low in each. On the same structures the error was 0.26 eV (77%) in HSE06-D3(BJ), 0.21 eV (62%) in rev-vdW-DF2, 0.19 eV (57%) in RPBE. An apparent activation energy of sticking is only a rough measure of the saddle's energy from the gas. RPBE has no dispersion term, so can put a state that dispersion binds, as it does a large adsorbed molecule, far too high. The methods' agreement is therefore also counted without it."], "members": [{"member": "(001)-2×1, at the two atoms of one dimer (bare Ge and bare Ge)", "note": "Its own record lists a doubt.", "r²SCAN+rVV10": 0.16, "HSE06-D3(BJ)": 0.21, "rev-vdW-DF2": 0.24, "RPBE": 0.25}, {"member": "(111)-2×2 with adatoms, at an adatom and the nearest rest atom (bare Ge and bare Ge)", "note": "Its own record lists a doubt.", "r²SCAN+rVV10": 0.44, "HSE06-D3(BJ)": 0.49, "rev-vdW-DF2": 0.53, "RPBE": 0.75}], "agreement": {"margin": 0.03, "all methods but RPBE": {"on_each_member's_sign": {"agree": 2, "disagree": 0}, "on_each_pair's_order": {"agree": 1, "disagree": 0}}, "all methods": {"on_each_member's_sign": {"agree": 2, "disagree": 0}, "on_each_pair's_order": {"agree": 1, "disagree": 0}}, "HSE06-D3(BJ) against r²SCAN+rVV10": {"on_each_member's_sign": {"agree": 2, "disagree": 0}, "on_each_pair's_order": {"agree": 1, "disagree": 0}, "mean_difference": 0.05, "mean_absolute_difference_as_percent_of_the_mean_size": 16.7, "mean_absolute_difference_in_changes_between_members_as_percent_of_their_mean_size": 0.0}, "rev-vdW-DF2 against r²SCAN+rVV10": {"on_each_member's_sign": {"agree": 2, "disagree": 0}, "on_each_pair's_order": {"agree": 1, "disagree": 0}, "mean_difference": 0.085, "mean_absolute_difference_as_percent_of_the_mean_size": 28.3, "mean_absolute_difference_in_changes_between_members_as_percent_of_their_mean_size": 3.6}, "RPBE against r²SCAN+rVV10": {"on_each_member's_sign": {"agree": 2, "disagree": 0}, "on_each_pair's_order": {"agree": 1, "disagree": 0}, "mean_difference": 0.2, "mean_absolute_difference_as_percent_of_the_mean_size": 66.7, "mean_absolute_difference_in_changes_between_members_as_percent_of_their_mean_size": 78.6}}}, {"quantity": "the saddle's energy from the gas, in eV", "methods_and_checks": ["Plane-wave PAW DFT on slabs in the DFT code, with no zero-point terms. A learned potential proposed the structures, r²SCAN+rVV10 converged them, and any other method is a single point on those. This sort of step missed our check against measurements. Against 3 measured activation energies of hydrides' and HCl's sticking on Si(001) and Ge(001), with zero-point terms added and the lowest of our mechanisms for each, r²SCAN+rVV10 was off by 0.33 eV on average (98% of their mean size), and too low in each. On the same structures the error was 0.26 eV (77%) in HSE06-D3(BJ), 0.21 eV (62%) in rev-vdW-DF2, 0.19 eV (57%) in RPBE. An apparent activation energy of sticking is only a rough measure of the saddle's energy from the gas. RPBE has no dispersion term, so can put a state that dispersion binds, as it does a large adsorbed molecule, far too high. The methods' agreement is therefore also counted without it."], "members": [{"member": "(001)-2×1, at the two atoms of one dimer (bare Ge and bare Ge)", "note": "Its own record lists a doubt.", "r²SCAN+rVV10": -0.38, "HSE06-D3(BJ)": -0.41, "rev-vdW-DF2": -0.17, "RPBE": 0.22}, {"member": "(111)-2×2 with adatoms, at an adatom and the nearest rest atom (bare Ge and bare Ge)", "note": "Its own record lists a doubt.", "r²SCAN+rVV10": 0.13, "HSE06-D3(BJ)": 0.03, "rev-vdW-DF2": 0.25, "RPBE": 0.75}], "agreement": {"margin": 0.03, "all methods but RPBE": {"on_each_member's_sign": {"agree": 1, "disagree": 0, "too_close_to_tell": 1}, "on_each_pair's_order": {"agree": 1, "disagree": 0}}, "all methods": {"on_each_member's_sign": {"agree": 0, "disagree": 1, "too_close_to_tell": 1}, "on_each_pair's_order": {"agree": 1, "disagree": 0}}, "HSE06-D3(BJ) against r²SCAN+rVV10": {"on_each_member's_sign": {"agree": 1, "disagree": 0, "too_close_to_tell": 1}, "on_each_pair's_order": {"agree": 1, "disagree": 0}, "mean_difference": -0.065, "mean_absolute_difference_as_percent_of_the_mean_size": 25.5, "mean_absolute_difference_in_changes_between_members_as_percent_of_their_mean_size": 13.7}, "rev-vdW-DF2 against r²SCAN+rVV10": {"on_each_member's_sign": {"agree": 2, "disagree": 0}, "on_each_pair's_order": {"agree": 1, "disagree": 0}, "mean_difference": 0.165, "mean_absolute_difference_as_percent_of_the_mean_size": 64.7, "mean_absolute_difference_in_changes_between_members_as_percent_of_their_mean_size": 17.6}, "RPBE against r²SCAN+rVV10": {"on_each_member's_sign": {"agree": 1, "disagree": 1}, "on_each_pair's_order": {"agree": 1, "disagree": 0}, "mean_difference": 0.61, "mean_absolute_difference_as_percent_of_the_mean_size": 239.2, "mean_absolute_difference_in_changes_between_members_as_percent_of_their_mean_size": 3.9}}}, {"quantity": "the adsorption energy, in eV", "methods_and_checks": ["Plane-wave PAW DFT on slabs in the DFT code, with no zero-point terms. A learned potential proposed the structures, r²SCAN+rVV10 converged them, and any other method is a single point on those. This sort of step missed our check against measurements. Against 3 measured activation energies of hydrides' and HCl's sticking on Si(001) and Ge(001), with zero-point terms added and the lowest of our mechanisms for each, r²SCAN+rVV10 was off by 0.33 eV on average (98% of their mean size), and too low in each. On the same structures the error was 0.26 eV (77%) in HSE06-D3(BJ), 0.21 eV (62%) in rev-vdW-DF2, 0.19 eV (57%) in RPBE. An apparent activation energy of sticking is only a rough measure of the saddle's energy from the gas. RPBE has no dispersion term, so can put a state that dispersion binds, as it does a large adsorbed molecule, far too high. The methods' agreement is therefore also counted without it."], "members": [{"member": "(001)-2×1, at the two atoms of one dimer (bare Ge and bare Ge)", "note": "Its own record lists a doubt.", "r²SCAN+rVV10": -0.54, "HSE06-D3(BJ)": -0.62, "rev-vdW-DF2": -0.41, "RPBE": -0.03}, {"member": "(111)-2×2 with adatoms, at an adatom and the nearest rest atom (bare Ge and bare Ge)", "note": "Its own record lists a doubt.", "r²SCAN+rVV10": -0.31, "HSE06-D3(BJ)": -0.46, "rev-vdW-DF2": -0.28, "RPBE": 0.16}], "agreement": {"margin": 0.03, "all methods but RPBE": {"on_each_member's_sign": {"agree": 2, "disagree": 0}, "on_each_pair's_order": {"agree": 1, "disagree": 0}}, "all methods": {"on_each_member's_sign": {"agree": 0, "disagree": 1, "too_close_to_tell": 1}, "on_each_pair's_order": {"agree": 1, "disagree": 0}}, "HSE06-D3(BJ) against r²SCAN+rVV10": {"on_each_member's_sign": {"agree": 2, "disagree": 0}, "on_each_pair's_order": {"agree": 1, "disagree": 0}, "mean_difference": -0.115, "mean_absolute_difference_as_percent_of_the_mean_size": 27.1, "mean_absolute_difference_in_changes_between_members_as_percent_of_their_mean_size": 30.4}, "rev-vdW-DF2 against r²SCAN+rVV10": {"on_each_member's_sign": {"agree": 2, "disagree": 0}, "on_each_pair's_order": {"agree": 1, "disagree": 0}, "mean_difference": 0.08, "mean_absolute_difference_as_percent_of_the_mean_size": 18.8, "mean_absolute_difference_in_changes_between_members_as_percent_of_their_mean_size": 43.5}, "RPBE against r²SCAN+rVV10": {"on_each_member's_sign": {"agree": 0, "disagree": 1, "too_close_to_tell": 1}, "on_each_pair's_order": {"agree": 1, "disagree": 0}, "mean_difference": 0.49, "mean_absolute_difference_as_percent_of_the_mean_size": 115.3, "mean_absolute_difference_in_changes_between_members_as_percent_of_their_mean_size": 17.4}}}, {"quantity": "the reaction energy, in eV", "methods_and_checks": ["Plane-wave PAW DFT on slabs in the DFT code, with no zero-point terms. A learned potential proposed the structures, r²SCAN+rVV10 converged them, and any other method is a single point on those. This sort of step missed our check against measurements. Against 3 measured activation energies of hydrides' and HCl's sticking on Si(001) and Ge(001), with zero-point terms added and the lowest of our mechanisms for each, r²SCAN+rVV10 was off by 0.33 eV on average (98% of their mean size), and too low in each. On the same structures the error was 0.26 eV (77%) in HSE06-D3(BJ), 0.21 eV (62%) in rev-vdW-DF2, 0.19 eV (57%) in RPBE. An apparent activation energy of sticking is only a rough measure of the saddle's energy from the gas. RPBE has no dispersion term, so can put a state that dispersion binds, as it does a large adsorbed molecule, far too high. The methods' agreement is therefore also counted without it."], "members": [{"member": "(001)-2×1, at the two atoms of one dimer (bare Ge and bare Ge)", "note": "Its own record lists a doubt.", "r²SCAN+rVV10": -1.91, "HSE06-D3(BJ)": -2.0, "rev-vdW-DF2": -1.54, "RPBE": -1.15}, {"member": "(111)-2×2 with adatoms, at an adatom and the nearest rest atom (bare Ge and bare Ge)", "note": "Its own record lists a doubt.", "r²SCAN+rVV10": -1.3, "HSE06-D3(BJ)": -1.52, "rev-vdW-DF2": -0.94, "RPBE": -0.56}], "agreement": {"margin": 0.03, "all methods but RPBE": {"on_each_member's_sign": {"agree": 2, "disagree": 0}, "on_each_pair's_order": {"agree": 1, "disagree": 0}}, "all methods": {"on_each_member's_sign": {"agree": 2, "disagree": 0}, "on_each_pair's_order": {"agree": 1, "disagree": 0}}, "HSE06-D3(BJ) against r²SCAN+rVV10": {"on_each_member's_sign": {"agree": 2, "disagree": 0}, "on_each_pair's_order": {"agree": 1, "disagree": 0}, "mean_difference": -0.155, "mean_absolute_difference_as_percent_of_the_mean_size": 9.7, "mean_absolute_difference_in_changes_between_members_as_percent_of_their_mean_size": 21.3}, "rev-vdW-DF2 against r²SCAN+rVV10": {"on_each_member's_sign": {"agree": 2, "disagree": 0}, "on_each_pair's_order": {"agree": 1, "disagree": 0}, "mean_difference": 0.365, "mean_absolute_difference_as_percent_of_the_mean_size": 22.7, "mean_absolute_difference_in_changes_between_members_as_percent_of_their_mean_size": 1.6}, "RPBE against r²SCAN+rVV10": {"on_each_member's_sign": {"agree": 2, "disagree": 0}, "on_each_pair's_order": {"agree": 1, "disagree": 0}, "mean_difference": 0.75, "mean_absolute_difference_as_percent_of_the_mean_size": 46.7, "mean_absolute_difference_in_changes_between_members_as_percent_of_their_mean_size": 3.3}}}]}